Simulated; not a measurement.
{"formula": "Bi2MgTiO6", "space_group": "R3", "property": "relaxed structure and formation energy", "method": {"name": "r²SCAN", "program": "dft", "known_error": "On oxides and halides in our tests, it missed measured formation enthalpies by 0.07 eV per atom and volumes by 1% on average. Its competing phases and elements may have used any of our builds. Put on one zero, their energies agreed within 0.13 meV per atom in nine of ten, but about one magnetic run in fifty ended in another state."}, "notes": ["A learned potential took the relaxation's first steps, and DFT finished it. No distortion of lower symmetry was looked for, except any that an order of spins or orbitals brings, so the crystal may be unstable against one.", "The values with spin–orbit coupling rest on a further run, with no atom moved. All the others leave it out. In our tests on four compounds of Pb, formation energies lay 0.12 eV per atom below measured enthalpies on average without the coupling, and 0.03 below with it.", "The hull is built from a list of measured and predicted phases of these elements, in the same method. Most of those were relaxed by a learned potential and then loosely by DFT, which in a few left the potential's cell as it was.", "In our tests the cohesive energies of 22 transition metals missed by 0.4 eV per atom on average, and a compound carries its elements' errors in proportion.", "Without spin–orbit coupling, which lowers free atoms of Tl, Pb, Bi and Po, the cohesive energy is too high.", "A label such as Bi1 counts that element's sites, in the structure's order.", "Our list of phases has no other structure of this formula, so none was compared.", "The relaxed crystal is itself among the listed phases, one from the Materials Project.", "With spin–orbit coupling a gap in r²SCAN is usually too narrow, so it needn't be nearer the real one than the gap without."], "values": {"formation_energy_eV_per_atom": -2.252, "energy_above_hull_meV_per_atom": 14, "cohesive_energy_eV_per_atom": 5.05, "band_gap_eV": 3.13, "gap_is_direct": false, "least_direct_gap_eV": 3.22, "density_g_per_cm3": 7.72, "volume_Å3_per_atom": 12.61, "magnetic_order": "none", "formation_energy_with_spin_orbit_eV_per_atom": -2.158, "band_gap_with_spin_orbit_eV": 2.85, "least_direct_gap_with_spin_orbit_eV": 2.94, "dimensions_of_bonding": 3, "is_polar": true, "nearest_neighbours_Å": {"Ti–O": 1.88, "Mg–O": 2.03, "Bi–O": 2.23}, "neighbours": {"Bi1": "6 O (3 at 2.23 and 3 at 2.58 Å)", "Bi2": "6 O (3 at 2.33 and 3 at 2.45 Å)", "Mg": "6 O (3 at 2.03 and 3 at 2.17 Å) [MgO₆ octahedron, angles 81 to 101°]", "Ti": "6 O (3 at 1.88 and 3 at 2.09 Å) [TiO₆ octahedron, uneven bonds, angles 79 to 100°]", "O1": "1 Mg at 2.03 Å, 1 Ti at 2.09 Å and 2 Bi at 2.23 and 2.45 Å", "O2": "1 Ti at 1.88 Å, 1 Mg at 2.17 Å and 2 Bi at 2.33 and 2.58 Å"}, "shortest_distances_of_other_pairs_Å": {"Bi–Ti": 3.04, "Bi–Mg": 3.12, "Bi–Bi": 3.92, "Mg–Ti": 3.97}, "lowest_mixture_of_other_formulas": [{"formula": "Bi12TiO20", "space_group": "I23", "share_of_atoms": 0.55, "formation_energy_eV_per_atom": -1.485, "structure_is_from": "the Materials Project"}, {"formula": "MgTiO3", "space_group": "R-3", "share_of_atoms": 0.417, "formation_energy_eV_per_atom": -3.241, "structure_is_from": "the Materials Project"}, {"formula": "MgO", "space_group": "Fm-3m", "share_of_atoms": 0.033, "formation_energy_eV_per_atom": -2.973, "structure_is_from": "the Materials Project"}], "energy_above_that_mixture_meV_per_atom": 14}, "structure": {"cell": {"a": 5.589, "c": 13.98}, "sites": [["Bi", "3a", 0, 0, 0], ["Bi", "3a", 0, 0, 0.493], ["Mg", "3a", 0, 0, 0.7162], ["Ti", "3a", 0, 0, 0.2173], ["O", "9b", 0.1041, 0.3623, 0.7821], ["O", "9b", 0.1108, 0.7722, 0.2795]], "relaxed_in": "r²SCAN", "before_relaxation": {"source": "a calculated one from the Materials Project", "space_group": "R3", "cell": {"a": 5.63, "c": 14.147}, "sites": [["Bi", "3a", 0, 0, 0], ["Bi", "3a", 0, 0, 0.4928], ["Mg", "3a", 0, 0, 0.7171], ["Ti", "3a", 0, 0, 0.2183], ["O", "9b", 0.0968, 0.3621, 0.7832], ["O", "9b", 0.1012, 0.7647, 0.2807]]}}, "notes_on_the_results": {"notes": ["Through its 6 O, Bi1 shares a face with 1 Ti, edges with 3 Mg, and corners with 6 Bi (Bi–O–Bi 111 to 114°) and 3 Ti. Through its 6 O, Bi2 shares a face with 1 Mg, edges with 3 Ti, and corners with 6 Bi (Bi–O–Bi 111 to 114°) and 3 Mg. Through its 6 O, Mg shares a face with 1 Bi, edges with 3 Bi, and corners with 3 Bi and 6 Ti. Through its 6 O, Ti shares a face with 1 Bi, edges with 3 Bi, and corners with 3 Bi and 6 Mg.", "The formation energy is relative to rhombohedral Bi, hcp Mg, ω-Ti (lower in r²SCAN than its usual form) and O₂ molecules.", "No moments survive from a start with parallel spins.", "The band gap is indirect, from a point near k = (0.33, −0.22, 0.89) to the zone-boundary point k = (0, 0, 1.5). The least direct gap lies at the zone-boundary point k = (0, 0, 1.5). Here k is in the reciprocal axes of the conventional cell.", "Without spin–orbit coupling, a wide gap in r²SCAN of an oxide of Bi is typically within about 10% of the measured edge of absorption."]}, "run_times": {"relaxation_and_ground_state": ["The learned potential PET-MAD, first guess at the structure, which DFT may not use (10 atoms): 9 s on 4 vCPUs (Intel Xeon).", "r²SCAN single point, 3 runs (10 atoms): from 4 s (4×4×4 k-mesh) to 14 s (7×7×7 k-mesh) on 4 vCPUs (Intel Xeon 6975P-C), summing to 28 s.", "r²SCAN relaxation (10 atoms, 4×4×4 k-mesh, 8 steps): 15 s on 4 vCPUs (Intel Xeon 6975P-C).", "r²SCAN single point with band energies, 2 runs (10 atoms, 4×4×4 k-mesh): 11 s (bands at 52 k-points) and 17 s (bands at 90 k-points) on 4 vCPUs (Intel Xeon 6975P-C).", "r²SCAN+SOC single point with band energies, 2 runs (10 atoms, 4×4×4 k-mesh): 7 s (bands at 11 k-points) and 18 s (with a search for the band edges over many further k-points) on 16 vCPUs (AMD EPYC).", "Together these used 12 vCPU-minutes."]}}